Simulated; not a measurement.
{"formula": "Ag2MnAlSe4", "space_group": "I-4", "property": "relaxed structure and formation energy", "method": {"name": "r²SCAN+rVV10", "program": "dft", "known_error": "On compounds with a large volume per atom in our tests, it missed measured formation enthalpies by 0.06 eV per atom and volumes by 1.7% on average. Its competing phases and elements may have used one too. Put on one zero, their energies agreed within 0.13 meV per atom in nine of ten, but about one magnetic run in fifty ended in another state."}, "notes": ["A learned potential took the relaxation's first steps, and DFT finished it. No distortion of lower symmetry was looked for, except any that an order of spins or orbitals brings, so the crystal may be unstable against one.", "The hull is built from a list of measured and predicted phases of these elements, in the same method. Most of those were relaxed by a learned potential and then loosely by DFT, which in a few left the potential's cell as it was.", "In our tests the cohesive energies of 22 transition metals missed by 0.4 eV per atom on average, and a compound carries its elements' errors in proportion.", "The states at the Fermi level are averaged over about 0.1 eV.", "A label such as Ag1 counts that element's sites, in the structure's order.", "Our list of phases has no other structure of this formula, so none was compared.", "Without a U, r²SCAN+rVV10 can turn an insulating sulfide or selenide with moments into a metal, as r²SCAN did GaV₄S₈ in our tests, though most such metals had no gap in HSE06 either.", "r²SCAN+rVV10 can give a metal moments that are too large, or that the real one lacks, and can choose the wrong order."], "caution": "Some of these results are doubtful; see the notes after them.", "structure": {"cell": {"a": 5.897, "c": 11.292}, "sites": [["Ag", "2a", 0, 0, 0], ["Ag", "2c", 0, 0.5, 0.25], ["Mn", "2b", 0, 0, 0.5], ["Al", "2d", 0, 0.5, 0.75], ["Se", "8g", 0.2229, 0.2562, 0.6278]], "relaxed_in": "r²SCAN+rVV10", "before_relaxation": {"source": "a calculated one from the Alexandria database", "space_group": "I-4", "cell": {"a": 5.942, "c": 11.472}, "sites": [["Ag", "2a", 0, 0, 0], ["Ag", "2c", 0, 0.5, 0.25], ["Mn", "2b", 0, 0, 0.5], ["Al", "2d", 0, 0.5, 0.75], ["Se", "8g", 0.2196, 0.2534, 0.6266]]}}, "values": {"formation_energy_eV_per_atom": -0.566, "energy_above_hull_meV_per_atom": 58, "cohesive_energy_eV_per_atom": 3.61, "band_gap_eV": 0.0, "states_at_fermi_level_per_eV_per_atom": 0.41, "unenhanced_sommerfeld_coefficient_mJ_per_K2_per_mol_of_atoms": 0.97, "density_g_per_cm3": 5.19, "volume_Å3_per_atom": 24.54, "magnetic_order": "ferromagnetic", "kind_of_order_is_decided_in_this_method": true, "net_moment_μB_per_formula_unit": 4.0, "dimensions_of_bonding": 3, "is_polar": false, "nearest_neighbours_Å": {"Al–Se": 2.39, "Mn–Se": 2.47, "Ag–Se": 2.61}, "neighbours": {"Ag1": "4 Se at 2.61 Å [AgSe₄ tetrahedron]", "Ag2": "4 Se at 2.62 Å [AgSe₄ tetrahedron, angles 106 to 116°]", "Mn": "4 Se at 2.47 Å [MnSe₄ tetrahedron]", "Al": "4 Se at 2.39 Å [AlSe₄ tetrahedron]", "Se": "1 Al at 2.39 Å, 1 Mn at 2.47 Å and 2 Ag at 2.61 and 2.62 Å"}, "lowest_mixture_of_other_formulas": [{"formula": "AgAlSe2", "space_group": "I-42d", "share_of_atoms": 0.5, "formation_energy_eV_per_atom": -0.712, "structure_is_from": "the Materials Project"}, {"formula": "Ag2Se", "space_group": "P2_12_12_1", "share_of_atoms": 0.188, "formation_energy_eV_per_atom": -0.125, "structure_is_from": "the Materials Project"}, {"formula": "MnSe2", "space_group": "P-3m1", "share_of_atoms": 0.188, "formation_energy_eV_per_atom": -0.685, "structure_is_by_analogy": true}, {"formula": "MnSe", "space_group": "P6_3/mmc", "share_of_atoms": 0.125, "formation_energy_eV_per_atom": -0.93, "structure_is_from": "the Materials Project"}], "energy_above_that_mixture_meV_per_atom": 58}, "notes_on_the_results": {"notes": ["Through its 4 Se, each Ag shares corners with 4 Ag (Ag–Se–Ag 103°), 4 Mn and 4 Al. Through its 4 Se, Mn shares corners with 8 Ag and 4 Al. Through its 4 Se, Al shares corners with 8 Ag and 4 Mn.", "The formation energy is relative to fcc Ag, antiferromagnetic δ-Mn (lower in r²SCAN+rVV10 than its usual form), fcc Al and trigonal Se.", "The MnSe₂ in the mixture lies 50 meV per atom below a measured form, which is in space group Pa-3 (COD 1010097).", "The Mn ions lie on a symmetry axis and, by a rough count from the net moment, may have their d level partly filled. Uniform strains that split it led to no clearly lower state, but no run started from a Jahn–Teller distortion that alternates from ion to ion. So r²SCAN+rVV10 could have missed a gap that needs such a distortion, or an order of the orbitals or charges."]}, "run_times": {"relaxation_and_ground_state": ["The learned potential PET-OMat, first guess at the structure, which DFT may not use (8 atoms): 11 s on 4 vCPUs (Intel Xeon).", "r²SCAN+rVV10 single point, 2 runs (8 atoms, spin-polarised): 12 s (5×5×5 k-mesh, light settings) and 20 s (4×4×4 k-mesh) on 4 vCPUs (AMD EPYC).", "r²SCAN+rVV10 single point, 11 runs (spin-polarised): from 9 s (8 atoms, 5×5×5 k-mesh, light settings) to 2.4 min (32 atoms, 128 k-points, light settings) on 16 vCPUs (AMD EPYC), summing to 6.9 min.", "r²SCAN+rVV10 relaxation, 2 runs (spin-polarised): 25 s (8 atoms, 200 k-points, 5 steps) and 69 s (16 atoms, 128 k-points, 4 steps) on 16 vCPUs (AMD EPYC).", "r²SCAN+rVV10 single point with band energies, 3 runs (8 atoms, 432 k-points, spin-polarised): from 16 s (bands at 15 k-points) to 34 s (bands at 150 k-points) on 16 vCPUs (AMD EPYC), summing to 73 s.", "Together these used 2.6 vCPU-hours."]}}